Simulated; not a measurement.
{"formula": "HfCoSb", "space_group": "F-43m", "property": "piezoelectric response", "method": {"name": "r²SCAN, from the Berry phases and stresses of strained cells, the Born charges and the vibrations at Γ, at 0 K", "program": "our DFT code", "known_error": "In our tests of r²SCAN on three crystals like wurtzite, d₃₃ was 2 to 20% from the measured one, and a soft crystal's coefficients, or those whose electrons' and atoms' parts largely cancel, can be much further off."}, "notes": ["The coefficients are the independent ones of one domain, in Voigt's notation, with x along a and y in the plane of a and b. e is for a held strain, and d for a free crystal. Both change sign in the inverted crystal.", "The values leave out spin–orbit coupling.", "The remaining notes are on the crystal's structure and ground state.", "The gap in r²SCAN is typically 20 to 30% too narrow, by our tests."], "caution": "Some of these results are doubtful; see the notes after them.", "structure": {"cell": {"a": 6.028}, "sites": [["Hf", "4a", 0, 0, 0], ["Co", "4c", 0.25, 0.25, 0.25], ["Sb", "4b", 0.5, 0.5, 0.5]], "relaxed_in": "r²SCAN", "starting_structure": "a calculated one from the Open Quantum Materials Database"}, "values": {"largest_longitudinal_e_C_per_m2": 0.37, "largest_longitudinal_d_pC_per_N": 2.3, "largest_shear_d_pC_per_N": 4.0, "size_of_hydrostatic_d_pC_per_N": 0.0, "largest_longitudinal_g_mV_m_per_N": 10.7, "largest_thickness_coupling_k2_percent": 0.2, "largest_shear_thickness_coupling_k2_percent": 0.6, "largest_clamped_film_e31f_C_per_m2": 0.39, "largest_harvesting_figure_GPa": 0.71, "e_C_per_m2": {"e14": -0.32}, "d_pC_per_N": {"d14": -4.0}, "elastic_constants_GPa": {"C11": 301, "C12": 79.3, "C44": 80.7}}, "ground_state": {"method": "r²SCAN", "program": "our DFT code", "energy_above_hull_meV_per_atom": 0, "magnetic_order": "none"}, "repeats": [{"of": "piezoelectricity", "report": ["VASP relaxed the crystal again, and strained it with its atoms held, for the stress, the forces and the Berry phase in r²SCAN. Its vibrations at Γ and Born charges then give the atoms' shifts and what they add. The electronic permittivity, on which k² and g rest in part, is our DFT code's.", "Piezoelectric stress coefficient: e₁₄ = −0.34 C/m². Strain coefficient, for a free crystal: d₁₄ = −4.1 pC/N. In the same axes, an inverted copy of the crystal has the opposite sign.", "Elastic constants, with the atoms free and no field: C₁₁ = 306, C₁₂ = 82.0 and C₄₄ = 81.1 GPa.", "The longitudinal e is largest in size along [111], at −0.39 C/m². Of that, −0.13 comes from the electrons with the atoms held, and −0.26 from the atoms' shifts, to which the vibration at 237 cm⁻¹ (82% Co and 14% Sb, by kinetic energy) gives −0.39.", "A plate's most nearly longitudinal thickness vibration has a coupling k² of up to 0.3%, with the plate's normal along [111]. Along it, the static permittivity with the cell held is 24.3, and the stiffness against stretching is 265 GPa. A shear thickness vibration's k² is up to 0.6%, with the normal along [110]. Its motion is along (x, y, z) = (0.00, 0.00, 1.00), with an e of 0.34 C/m² in size and a stiffness at zero field of 81.1 GPa. The static permittivity along that normal is 24.3.", "In a film that its substrate holds in the plane, the transverse coefficient e₃₁,f, which is the charge on its faces for a stretch in the plane, is up to 0.41 C/m² in size, with the film's normal along (x, y, z) = (0.40, 0.40, 0.82). With that normal, e₃₁,f is +0.41 C/m² for a stretch along (x, y, z) = (0.71, −0.71, 0.00), against +0.11 for one across that. Of the +0.41, +0.14 comes from the electrons with the atoms held, and +0.27 from the atoms' shifts, to which the vibration at 237 cm⁻¹ (82% Co and 14% Sb, by kinetic energy) gives +0.41. The harvesting figure e₃₁,f²/ε is up to 0.77 GPa, with the normal along (x, y, z) = (0.40, 0.40, 0.82), where the film's relative permittivity is 24.4.", "In size, the largest longitudinal d is 2.4 pC/N, along [111]. The largest voltage coefficient g of a plate with electrodes on its faces, which is d over the free crystal's permittivity, both along its normal, is 11.0 mV m/N, along [111]. The largest shear coefficient of any cut is 4.1 pC/N in size, with the field along [001], and the shear in the plane normal to the field. The crystal isn't polar, so an equal pressure on all sides gives no polarisation.", "The repeat of the piezoelectricity took the electronic permittivity from our DFT code, so it doesn't test that."], "run_times": {"this_calculation": ["The learned potential PET-OMat, finite-difference Hessian to precondition DFT's relaxation (3 atoms): 9 s on 4 vCPUs (AMD EPYC).", "Our DFT code, r²SCAN DFPT Γ-point phonons, permittivity and Born charges with their ground state (3 atoms, 7×7×7 k-mesh, further k-points of its own for the field's response): 16 s on 4 vCPUs (AMD EPYC)."]}}], "notes_on_the_results": {"notes": ["The longitudinal e is largest in size along [111], at −0.37 C/m². Of that, −0.15 comes from the electrons with the atoms held, and −0.22 from the atoms' shifts, to which the vibration at 236 cm⁻¹ (82% Co and 13% Sb, by kinetic energy) gives −0.35.", "A plate's most nearly longitudinal thickness vibration has a coupling k² of up to 0.2%, with the plate's normal along [111]. Along it, the static permittivity with the cell held is 24.3, and the stiffness against stretching is 261 GPa. A shear thickness vibration's k² is up to 0.6%, with the normal along [110]. Its motion is along (x, y, z) = (0.00, 0.00, 1.00), with an e of 0.32 C/m² in size and a stiffness at zero field of 80.7 GPa. The static permittivity along that normal is 24.3.", "In a film that its substrate holds in the plane, the transverse coefficient e₃₁,f, which is the charge on its faces for a stretch in the plane, is up to 0.39 C/m² in size, with the film's normal along (x, y, z) = (0.40, 0.40, 0.82). With that normal, e₃₁,f is +0.39 C/m² for a stretch along (x, y, z) = (0.71, −0.71, 0.00), against +0.10 for one across that. Of the +0.39, +0.15 comes from the electrons with the atoms held, and +0.24 from the atoms' shifts, to which the vibration at 236 cm⁻¹ (82% Co and 13% Sb, by kinetic energy) gives +0.36. The harvesting figure e₃₁,f²/ε is up to 0.71 GPa, with the normal along (x, y, z) = (0.40, 0.40, 0.82), where the film's relative permittivity is 24.4.", "In size, the largest longitudinal d is 2.3 pC/N, along [111]. The largest voltage coefficient g of a plate with electrodes on its faces, which is d over the free crystal's permittivity, both along its normal, is 10.7 mV m/N, along [111]. The largest shear coefficient of any cut is 4.0 pC/N in size, with the field along [001], and the shear in the plane normal to the field. The crystal isn't polar, so an equal pressure on all sides gives no polarisation.", "A run warned that its k-mesh is coarse for the Berry phase, since the states at two neighbouring points overlap by only 0.80. So e and the figures that follow from it may be off, by an amount that we haven't tested."]}, "run_times": {"this_property": ["Our DFT code, r²SCAN DFPT Γ-point phonons, permittivity and Born charges with their ground state (3 atoms, 7×7×7 k-mesh, further k-points of its own for the field's response): 13 s on 4 vCPUs (AMD EPYC).", "Our DFT code, r²SCAN single point with Berry-phase polarisation, 3 runs (3 atoms, 6×6×6 k-mesh): 3 to 7 s each on 4 vCPUs (AMD EPYC), summing to 14 s.", "Together these used 1.8 vCPU-minutes."]}}